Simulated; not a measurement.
{"formula": "Zr2CrCoIr2Al2", "space_group": "P-4m2", "property": "relaxed structure and formation energy", "method": {"name": "r²SCAN", "program": "dft", "known_error": "On magnetic metals in our tests, it missed measured formation enthalpies by 0.08 eV per atom and volumes by 2% on average. Its competing phases and elements may have used any of our builds. Put on one zero, their energies agreed within 0.13 meV per atom in nine of ten, but about one magnetic run in fifty ended in another state."}, "notes": ["A learned potential took the relaxation's first steps, and DFT finished it. No distortion of lower symmetry was looked for, except any that an order of spins or orbitals brings, so the crystal may be unstable against one.", "The values with spin–orbit coupling rest on a further run, with no atom moved and the spins started along c. All the others leave it out.", "The hull is built from a list of measured and predicted phases of these elements, in the same method. Most of those were relaxed by a learned potential and then loosely by DFT, which in a few left the potential's cell as it was.", "In our tests the cohesive energies of 22 transition metals missed by 0.4 eV per atom on average, and a compound carries its elements' errors in proportion.", "The states at the Fermi level are averaged over about 0.1 eV.", "A label such as Ir1 counts that element's sites, in the structure's order.", "Our list of phases has no other structure of this formula, so none was compared.", "r²SCAN puts the magnetic metals Cr, Fe and Co too low in energy beside many of their compounds, so one that has been made can seem unstable, most of all where that element is among its competing phases. In our tests, the formation energies of CoSb, Co₂P, Zr₂Co, HfCo₂, FeGe, FeSi and Cr₃Si lay about 0.1 to 0.2 eV per atom above measured ones, but those of Pt's alloys with Cr or Fe (CrPt₃, FePt, FePt₃ and Fe₃Pt) lay about as far below.", "r²SCAN can give a metal moments that are too large, or that the real one lacks, and can choose the wrong order."], "structure": {"cell": {"a": 4.418, "c": 6.367}, "sites": [["Zr", "2g", 0, 0.5, 0.2561], ["Cr", "1a", 0, 0, 0], ["Co", "1c", 0.5, 0.5, 0.5], ["Ir", "1b", 0.5, 0.5, 0], ["Ir", "1d", 0, 0, 0.5], ["Al", "2g", 0, 0.5, 0.7391]], "relaxed_in": "r²SCAN", "before_relaxation": {"source": "a calculated one from the Open Quantum Materials Database", "space_group": "P-4m2", "cell": {"a": 4.441, "c": 6.298}, "sites": [["Zr", "2g", 0, 0.5, 0.2542], ["Cr", "1a", 0, 0, 0], ["Co", "1c", 0.5, 0.5, 0.5], ["Ir", "1b", 0.5, 0.5, 0], ["Ir", "1d", 0, 0, 0.5], ["Al", "2g", 0, 0.5, 0.7466]]}}, "values": {"formation_energy_eV_per_atom": -0.746, "energy_above_hull_meV_per_atom": 45, "cohesive_energy_eV_per_atom": 5.87, "band_gap_eV": 0.0, "states_at_fermi_level_per_eV_per_atom": 0.28, "unenhanced_sommerfeld_coefficient_mJ_per_K2_per_mol_of_atoms": 0.65, "density_g_per_cm3": 9.78, "volume_Å3_per_atom": 15.53, "magnetic_order": "ferrimagnetic", "kind_of_order_is_decided_in_this_method": true, "net_moment_μB_per_formula_unit": 1.3, "formation_energy_with_spin_orbit_eV_per_atom": -0.74, "band_gap_with_spin_orbit_eV": 0.0, "states_at_fermi_level_with_spin_orbit_per_eV_per_atom": 0.27, "dimensions_of_bonding": 3, "is_polar": false, "nearest_neighbours_Å": {"Co–Al": 2.68, "Ir–Al": 2.68, "Zr–Co": 2.7, "Zr–Ir": 2.7, "Zr–Cr": 2.75}, "neighbours": {"Zr": "2 Co at 2.70 Å, 4 Ir (2 at 2.70 and 2 at 2.75 Å), 2 Cr at 2.75 Å and 5 Al (1 at 3.08 and 4 at 3.12 Å)", "Cr": "4 Zr at 2.75 Å, 4 Al at 2.76 Å and 6 Ir (4 at 3.12 and 2 at 3.18 Å)", "Co": "4 Al at 2.68 Å, 4 Zr at 2.70 Å and 6 Ir (4 at 3.12 and 2 at 3.18 Å)", "Ir1": "4 Zr at 2.75 Å, 4 Al at 2.76 Å, 4 Cr at 3.12 Å and 2 Co at 3.18 Å", "Ir2": "4 Al at 2.68 Å, 4 Zr at 2.70 Å, 4 Co at 3.12 Å and 2 Cr at 3.18 Å", "Al": "2 Co at 2.68 Å, 4 Ir (2 at 2.68 and 2 at 2.76 Å), 2 Cr at 2.76 Å and 5 Zr (1 at 3.08 and 4 at 3.12 Å)"}, "lowest_mixture_of_other_formulas": [{"formula": "ZrCoIrAl", "space_group": "F-43m", "share_of_atoms": 0.5, "formation_energy_eV_per_atom": -0.814, "structure_is_from": "Alexandria"}, {"formula": "ZrIrAl", "space_group": "Pnma", "share_of_atoms": 0.375, "formation_energy_eV_per_atom": -1.024, "structure_is_from": "Alexandria"}, {"formula": "Cr", "share_of_atoms": 0.125}], "energy_above_that_mixture_meV_per_atom": 45}, "notes_on_the_results": {"notes": ["The formation energy is relative to ω-Zr (lower in r²SCAN than its usual form), antiferromagnetic bcc Cr, ferromagnetic fcc Co (lower in r²SCAN than its usual form), fcc Ir and fcc Al.", "It has no gap, as the valence and conduction bands overlap, by at least 0.59 eV.", "With spin–orbit coupling it has no gap, as the valence and conduction bands, of both spins together, overlap by at least 0.57 eV. Without it there is none, as they overlap by at least 0.59 eV. The two overlaps come from different k-points, so a change in them needn't all be the coupling's."]}, "run_times": {"relaxation_and_ground_state": ["The learned potential PET-OMat, first guess at the structure, which DFT may not use (8 atoms): 11 s on 4 vCPUs (AMD EPYC).", "r²SCAN single point, 5 runs (8 atoms, spin-polarised): from 6 s (72 k-points) to 40 s (720 k-points) on 4 vCPUs (AMD EPYC), summing to 1.7 min.", "r²SCAN single point, 7 runs (spin-polarised, light settings): from 10 s (16 atoms, 128 k-points) to 23 s (32 atoms, 64 k-points) on 16 vCPUs (AMD EPYC), summing to 1.9 min.", "r²SCAN relaxation, 4 runs (spin-polarised): from 13 s (8 atoms, 294 k-points, 6 steps) to 72 s (32 atoms, 72 k-points, 6 steps) on 16 vCPUs (AMD EPYC), summing to 2.1 min.", "r²SCAN single point with band energies, 2 runs (8 atoms, 720 k-points, spin-polarised): 23 s (bands at 186 k-points) and 30 s (bands at 559 k-points) on 16 vCPUs (AMD EPYC).", "r²SCAN single point with band energies (8 atoms, 720 k-points, bands at 17 k-points, spin-polarised): 34 s on 4 vCPUs (AMD EPYC).", "r²SCAN single point with density of states (8 atoms, 245 k-points, 1,960-point k-mesh for the density of states, spin-polarised): 11 s on 16 vCPUs (AMD EPYC).", "r²SCAN+SOC single point with density of states (8 atoms, 245 k-points, 1,960-point k-mesh for the density of states): 55 s on 16 vCPUs (AMD EPYC).", "r²SCAN+SOC single point with band energies (8 atoms, 245 k-points, bands at 18 k-points): 19 s on 16 vCPUs (AMD EPYC).", "Together these used 1.9 vCPU-hours."]}}